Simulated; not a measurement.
{"title": "GeH₄(g) → GeH₃* + H*, at facing atoms of two dimer rows (bare Si and bare Si) on Si(001)-2×1", "sort": "dissociative adsorption", "process": "epitaxy on Si from the vapour, or its doping, pretreatment or contamination", "equation": "GeH₄(g) → GeH₃* + H*", "surface": "Si(001)-2×1: rows of dimers, eight to a cell. It is clean. The site is facing atoms of two dimer rows (Si and Si), which are bare. In the equation, * marks a group on the surface.", "molecules": ["germane"], "series": [{"series": "dissociative adsorption, as the site changes (reaction: GeH₄(g) → GeH₃* + H*; crystal: Si; face: (001)-2×1; cover of the other sites: none)", "what_changes": "the site", "here": "at facing atoms of two dimer rows (bare Si and bare Si)"}, {"series": "dissociative adsorption, as the reaction changes (crystal: Si; face: (001)-2×1; cover of the other sites: none; at facing atoms of two dimer rows (bare Si and bare Si))", "what_changes": "the reaction", "here": "GeH₄(g) → GeH₃* + H*"}], "method": {"slab": "The slab has 7 atomic layers, and was built at the bulk's r²SCAN+rVV10 lattice constants. Its lowest two layers are held, as is the underside's ending of H. The top's reconstruction and cover were chosen, and weren't tested against others. For this record DFT relaxed all but the 64 held atoms of the slab's 144 (Si₁₁₂H₃₂), in a periodic cell of 15.37 by 15.37 Å at 90° (2.36 nm²) that is 25 Å high.", "dft": "Plane-wave PAW DFT in our DFT code, with a cutoff of 510 eV (around which the plane waves fade out), the single k-point (0.25, 0.25), Gaussian smearing of 0.02 eV and a dipole correction. Each gas is one molecule in a box, at the same cutoff. Structures were converged on r²SCAN+rVV10's own forces, to 0.03 eV/Å unless a doubt says otherwise, by our optimiser, in which a learned potential only chooses the next point. Each energy is then a single point with a search for lower electronic states, magnetic ones included. The values in HSE06-D3(BJ), rev-vdW-DF2 and RPBE are such single points on r²SCAN+rVV10's structures, and not those methods' own minima or saddles. RPBE has no dispersion term, so can put a state that dispersion binds, as it does a large adsorbed molecule, far too high.", "search": "Paths were searched with the potential PET-MAD (PET-MAD-S 1.6, learned from r²SCAN without spin), with D3(BJ) added. From 2 choices of reacting atoms it relaxed 112 poses with the bonds half made, tried to climb from 16 of them to saddles, and drove the bonds from 10 other starts, and found 11 paths, repeats included. 5 of the lowest paths were then tried in DFT. The record gives one that runs downhill from the gas if there is one, and otherwise the lowest, preferring those without side reactions. Each saddle has a negative curvature in DFT, and was followed down on both sides. A lower path, or another reaction altogether, may exist. Any barrier between the gas and the path's start wasn't searched for in DFT.", "zero_point_terms": "They are harmonic, from the vibrations of 13 atoms at and around the reacting bonds, with all the others held. Each is for r²SCAN+rVV10's own states, and needn't suit a method whose value is between others.", "warnings": "The optimiser's points go through the program's interface for dynamics, which can warn of a trajectory's energy whenever the search jumps to an unrelated structure. A real change of electronic state at a given structure shows against its single point, and is then listed as a doubt."}, "known_errors": ["This sort of step missed our check against measurements. Against 3 measured activation energies of hydrides' and HCl's sticking on Si(001) and Ge(001), with zero-point terms added and the lowest of our mechanisms for each, r²SCAN+rVV10 was off by 0.33 eV on average (98% of their mean size), and too low in each. On the same structures the error was 0.26 eV (77%) in HSE06-D3(BJ), 0.21 eV (62%) in rev-vdW-DF2, 0.19 eV (57%) in RPBE. An apparent activation energy of sticking is only a rough measure of the saddle's energy from the gas.", "In 94 random steps of this kind, a second search with two to four times the tries found a path more than 0.1 eV lower, or one with no barrier, in 6, where barriers averaged 1.0 eV. Six slower ones hadn't ended, and neither search can find a mechanism that wasn't among its routes.", "On our structures, mostly of non-metals, VASP's single points repeated 133 of r²SCAN+rVV10's barriers to 0.008 eV on average (1% of their mean size), and 159 reaction energies to 0.012 eV (1%). A finer k-mesh moved such values by under 0.01 eV on average (under 1%), and by 0.17 eV at most.", "Energies are electronic ones, extrapolated to no smearing, with no zero-point, thermal or entropy terms and no spin–orbit coupling. They hold for this slab and coverage, and the slab's size wasn't varied for this case."], "doubts": ["Some of these results are doubtful; see the notes after them."], "reacting_bonds": {"site_and_mechanism": "GeH₃ goes to a surface Si atom and H to the other", "bonds_to_form": ["Ge145–Si11", "H146–Si10"], "bonds_to_break": ["Ge145–H146"]}, "outcome": "One saddle was found on the path.", "values": [{"quantity": "barrier", "definition": "The energy of the saddle less that of the path's start.", "eV": {"r²SCAN+rVV10": 0.02, "HSE06-D3(BJ)": 0.01, "rev-vdW-DF2": 0.02, "RPBE": 0.1}, "agreement": "The slab's 3 methods with dispersion span 0.01 eV.", "zero_point_term_to_add_eV": {"r²SCAN+rVV10": -0.01}}, {"quantity": "saddle's energy from the gas", "definition": "The energy of the saddle less that of the reactants apart. It's negative where the saddle lies below the gas's level.", "eV": {"r²SCAN+rVV10": -0.46, "HSE06-D3(BJ)": -0.6, "rev-vdW-DF2": -0.4, "RPBE": 0.22}, "agreement": "The slab's 3 methods with dispersion agree on the sign, and span 0.20 eV, or 43% of r²SCAN+rVV10's value. RPBE, without dispersion, has the opposite sign to r²SCAN+rVV10.", "zero_point_term_to_add_eV": {"r²SCAN+rVV10": 0.03}}, {"quantity": "reverse barrier", "definition": "The energy of the saddle less that of the path's end.", "eV": {"r²SCAN+rVV10": 1.72, "HSE06-D3(BJ)": 1.56, "rev-vdW-DF2": 1.35, "RPBE": 1.6}, "agreement": "The slab's 3 methods with dispersion span 0.37 eV, or 22% of r²SCAN+rVV10's value.", "zero_point_term_to_add_eV": {"r²SCAN+rVV10": -0.02}}, {"quantity": "largest rise", "definition": "Each method's own largest rise from one state to a later one, between the reactants and the products, among the states that it calculated. In r²SCAN+rVV10 it's from the path's start to the saddle.", "eV": {"r²SCAN+rVV10": 0.02, "HSE06-D3(BJ)": 0.01, "rev-vdW-DF2": 0.02, "RPBE": 0.22}, "agreement": "The slab's 3 methods with dispersion span 0.01 eV.", "zero_point_term_to_add_eV": {"r²SCAN+rVV10": -0.01}}, {"quantity": "adsorption energy", "definition": "The energy of the path's start less that of the reactants apart. It's negative where the gas binds, before it reacts. Only places near the reacting sites were searched.", "eV": {"r²SCAN+rVV10": -0.48, "HSE06-D3(BJ)": -0.61, "rev-vdW-DF2": -0.42, "RPBE": 0.12}, "agreement": "The slab's 3 methods with dispersion agree on the sign, and span 0.19 eV, or 40% of r²SCAN+rVV10's value. RPBE, without dispersion, has the opposite sign to r²SCAN+rVV10.", "zero_point_term_to_add_eV": {"r²SCAN+rVV10": 0.03}}, {"quantity": "reaction energy", "definition": "The energy of the path's end less that of the reactants apart. It's negative where the step releases energy. The product is the minimum in which this path ends, relaxed again from a start with unpaired spins, and may not be the lowest.", "eV": {"r²SCAN+rVV10": -2.18, "HSE06-D3(BJ)": -2.16, "rev-vdW-DF2": -1.75, "RPBE": -1.38}, "agreement": "The slab's 3 methods with dispersion agree on the sign, and span 0.43 eV, or 20% of r²SCAN+rVV10's value. RPBE, without dispersion, has the same sign as r²SCAN+rVV10.", "zero_point_term_to_add_eV": {"r²SCAN+rVV10": 0.05}}], "rate_constants": {"about": "log₁₀ of rates in s⁻¹ over one saddle at one site, by harmonic transition-state theory. Each takes its method's energies, and r²SCAN+rVV10's quantum vibrations of the atoms that the zero-point terms cover, with those under 50 cm⁻¹ raised to that. The spread is that of the methods with dispersion. It isn't the whole error, since tunnelling, other paths, anharmonic motion and the other atoms' entropy are left out. None is given where a barrier is too low for the theory, or from a molecule that the method binds by under 3kT. They haven't been checked against measurements, and aren't rates of growth or etching.", "tables": [{"of": "From the gas over the saddle. It's for a free site and an ideal gas at 1 Torr, and holds while adsorbed molecules mostly desorb again. None is given where they would mostly fill the site.", "rates": [{"celsius": 600, "log10_per_second": {"r²SCAN+rVV10": null, "HSE06-D3(BJ)": null, "rev-vdW-DF2": 4.3, "RPBE": 0.7}}, {"celsius": 800, "log10_per_second": {"r²SCAN+rVV10": 4.3, "HSE06-D3(BJ)": null, "rev-vdW-DF2": 4.0, "RPBE": 1.1}}, {"celsius": 1000, "log10_per_second": {"r²SCAN+rVV10": 4.1, "HSE06-D3(BJ)": null, "rev-vdW-DF2": 3.9, "RPBE": 1.4}}]}, {"of": "Backwards from the path's end over the saddle.", "rates": [{"celsius": 400, "log10_per_second": {"r²SCAN+rVV10": -0.6, "HSE06-D3(BJ)": 0.5, "rev-vdW-DF2": 2.1, "RPBE": 0.3}, "spread_in_decades": 2.7}, {"celsius": 600, "log10_per_second": {"r²SCAN+rVV10": 2.3, "HSE06-D3(BJ)": 3.2, "rev-vdW-DF2": 4.4, "RPBE": 3.0}, "spread_in_decades": 2.1}, {"celsius": 800, "log10_per_second": {"r²SCAN+rVV10": 4.1, "HSE06-D3(BJ)": 4.9, "rev-vdW-DF2": 5.9, "RPBE": 4.7}, "spread_in_decades": 1.8}, {"celsius": 1000, "log10_per_second": {"r²SCAN+rVV10": 5.4, "HSE06-D3(BJ)": 6.0, "rev-vdW-DF2": 6.8, "RPBE": 5.9}, "spread_in_decades": 1.4}]}]}, "notes": ["In the potential, 2 of the 11 paths that were found reached the product with no saddle.", "HSE06-D3(BJ)'s values are less sure, since the program warned of the surface before the step, the path's start, the saddle and the path's end (dispersion reference change)."], "states": {"about": "All of these are r²SCAN+rVV10's, unless a key names another method. An atom's number is its place in the cell, and a bonded neighbour is any atom within about 1.3 times the sum of the covalent radii, which at a saddle can be a mere contact. Energies count from the surface before the step, with any arriving gas far away. An imaginary wavenumber is from DFT's curvature along a direction that the optimiser's model gave, so its size is a lower limit. Stiff vibrations are the harmonic ones above 1300 cm⁻¹, of the atoms around the reacting bonds alone. Bader's charges are left out where their basins were doubtful, and on a slab with covalent bonds between like atoms, where their signs can mislead. Löwdin's are on another scale, and are too positive by the electrons that their orbitals miss, as their mean shows. Atoms' moments are Hirshfeld's. A slab's gap and edges are those of the whole thin slab at its k-points, surface states and underside included, so they aren't the material's own. Those points omit Γ, so they can overstate even the slab's gap, and serve only to compare states. Where a molecule has no bound empty level, its LUMO is a state of its box. The dipole is the whole cell's, and is positive where its positive end is on top.", "in_order": [{"state": "the surface before the step", "is": "a minimum", "bonded_neighbours_Å": {"Si10": "Si22 2.33, Si26 2.33, Si9 2.34", "Si11": "Si12 2.34, Si23 2.39, Si27 2.39"}, "loewdin_charges_e": {"Si10": 0.24, "Si11": -0.12, "mean of all atoms": 0.04}, "gap_eV": {"r²SCAN+rVV10": 0.58, "HSE06-D3(BJ)": 0.96}, "band_edges_from_the_vacuum_eV": {"r²SCAN+rVV10": {"highest_filled": -5.34, "lowest_empty": -4.76}, "HSE06-D3(BJ)": {"highest_filled": -5.51, "lowest_empty": -4.55}}, "dipole_e_Å": -0.33}, {"state": "the arriving gas", "is": "a molecule of GeH₄", "lengths_Å": {"Ge145–H146": 1.52}, "stiff_vibrations_per_cm": [2165, 2175, 2176, 2176], "bonded_neighbours_Å": {"Ge145": "H146 1.52, H149 1.52, H148 1.52, H147 1.52", "H146": "Ge145 1.52"}, "loewdin_charges_e": {"Ge145": 0.39, "H146": -0.04, "mean of all atoms": 0.04}, "homo_lumo_gap_eV": {"r²SCAN+rVV10": 8.5, "HSE06-D3(BJ)": 8.66}}, {"state": "the path's start", "is": "a minimum", "energy_eV": -0.48, "lengths_Å": {"Ge145–Si11": 3.69, "H146–Si10": 1.77, "Ge145–H146": 1.63}, "stiff_vibrations_per_cm": [1650, 2163, 2198, 2214], "bonded_neighbours_Å": {"Si10": "H146 1.77, Si22 2.35, Si26 2.35, Si9 2.40", "Si11": "Si12 2.34, Si27 2.39, Si23 2.39", "Ge145": "H149 1.51, H147 1.51, H148 1.52, H146 1.63", "H146": "Ge145 1.63, Si10 1.77"}, "loewdin_charges_e": {"Si10": 0.23, "Si11": -0.17, "Ge145": 0.51, "H146": -0.05, "mean of all atoms": 0.04}, "gap_eV": {"r²SCAN+rVV10": 0.6, "HSE06-D3(BJ)": 0.98}, "dipole_e_Å": 0.0}, {"state": "the saddle", "is": "a saddle", "energy_eV": -0.46, "lengths_Å": {"Ge145–Si11": 3.22, "H146–Si10": 1.7, "Ge145–H146": 1.72}, "angles_deg": {"H146–Ge145–Si11": 148, "Ge145–H146–Si10": 125}, "imaginary_wavenumber_per_cm": 56, "stiff_vibrations_per_cm": [1389, 2156, 2197, 2218], "bonded_neighbours_Å": {"Si10": "H146 1.70, Si22 2.36, Si26 2.36, Si9 2.42", "Si11": "Si12 2.36, Si27 2.39, Si23 2.39", "Ge145": "H147 1.51, H149 1.51, H148 1.52, H146 1.72", "H146": "Si10 1.70, Ge145 1.72"}, "loewdin_charges_e": {"Si10": 0.22, "Si11": -0.16, "Ge145": 0.5, "H146": -0.07, "mean of all atoms": 0.04}, "gap_eV": {"r²SCAN+rVV10": 0.57, "HSE06-D3(BJ)": 0.95}, "dipole_e_Å": -0.04}, {"state": "the path's end", "is": "a minimum", "energy_eV": -2.18, "lengths_Å": {"Ge145–Si11": 2.38, "H146–Si10": 1.49, "Ge145–H146": 3.87}, "stiff_vibrations_per_cm": [2114, 2130, 2142, 2160], "bonded_neighbours_Å": {"Si10": "H146 1.49, Si22 2.36, Si26 2.36, Si9 2.40", "Si11": "Si23 2.36, Si27 2.36, Si12 2.39, Ge145 2.38", "Ge145": "H148 1.52, H149 1.53, H147 1.53, Si11 2.38", "H146": "Si10 1.49"}, "loewdin_charges_e": {"Si10": 0.16, "Si11": 0.06, "Ge145": 0.26, "H146": -0.04, "mean of all atoms": 0.04}, "moments_muB": {"cell": 0.0, "Si12": -0.57, "Si9": 0.57}, "gap_eV": {"r²SCAN+rVV10": 0.6, "HSE06-D3(BJ)": 0.93}, "dipole_e_Å": -0.19}]}, "structures": {"about": "Positions in Å of the reacting groups and the atoms that hold them, with the vacuum along +z. The slab is periodic in its plane, so two bonded atoms may be printed a cell apart. The minima and saddles are r²SCAN+rVV10's.", "the path's start": "Si9 0.59 7.69 15.32; Si10 2.91 7.69 14.70; Si11 8.36 7.69 15.25; Si12 10.58 7.69 14.52; Si22 3.71 5.68 13.77; Si23 7.79 5.87 13.80; Si26 3.71 9.70 13.77; Si27 7.80 9.50 13.80; Ge145 5.05 7.69 16.88; H146 3.50 7.69 16.37; H147 5.62 8.97 16.31; H148 4.90 7.70 18.39; H149 5.61 6.40 16.32", "the saddle": "Si9 0.59 7.69 15.34; Si10 2.94 7.69 14.78; Si11 8.33 7.69 15.24; Si12 10.59 7.69 14.55; Si22 3.70 5.69 13.77; Si23 7.79 5.87 13.78; Si26 3.70 9.68 13.77; Si27 7.79 9.50 13.78; Ge145 5.40 7.69 16.55; H146 3.70 7.69 16.31; H147 5.69 8.99 15.86; H148 5.50 7.70 18.07; H149 5.69 6.36 15.89", "the path's end": "Si9 0.82 7.69 14.94; Si10 3.22 7.69 14.97; Si11 8.46 7.69 15.00; Si12 10.84 7.69 14.89; Si22 3.74 5.70 13.80; Si23 7.79 5.80 13.74; Si26 3.74 9.67 13.80; Si27 7.79 9.57 13.74; Ge145 7.50 7.69 17.18; H146 3.71 7.69 16.38; H147 6.60 8.91 17.35; H148 8.58 7.72 18.26; H149 6.65 6.43 17.38"}, "notes_on_the_results": {"doubts": ["A further relaxation, which began with an unpaired electron on each lone dangling bond, lowered the path's end by 0.33 eV in r²SCAN+rVV10, and the values use that form. The way to it wasn't calculated, and any other state with two such bonds may be too high by about as much."]}, "run_times": ["relaxations with the learned potential PET-MAD and D3(BJ) (144 atoms): 34 s on 8 vCPUs (AMD EPYC).", "r²SCAN+rVV10 relaxation in our DFT code, with the learned potential PET-MAD choosing the steps, 8 runs (144 to 151 atoms): 44 to 384 s each on 16 vCPUs (AMD EPYC, Intel Xeon).", "r²SCAN+rVV10 single point in our DFT code, with a search for lower electronic states, 10 runs (144 to 149 atoms): 110 to 363 s each on 16 vCPUs (AMD EPYC, Intel Xeon).", "search for the step's paths with the learned potential PET-MAD and D3(BJ) (149 atoms): 2,343 s on 16 vCPUs (Intel Xeon).", "r²SCAN+rVV10 relaxation of a molecule in our DFT code, with the learned potential PET-MAD choosing the steps (5 atoms): 18 s on 8 vCPUs (AMD EPYC).", "r²SCAN+rVV10 single point of a molecule in our DFT code, with a search for lower electronic states (5 atoms): 19 s on 8 vCPUs (AMD EPYC).", "r²SCAN+rVV10 search for saddles and their ends in our DFT code, with the learned potential PET-MAD choosing the steps (149 atoms): 2,100 s on 16 vCPUs (AMD EPYC).", "rev-vdW-DF2 single point of a molecule in our DFT code, with a search for lower electronic states (5 atoms): 11 s on 8 vCPUs (AMD EPYC).", "RPBE single point of a molecule in our DFT code, with a search for lower electronic states (5 atoms): 6 s on 8 vCPUs (AMD EPYC).", "HSE06-D3(BJ) single point of a molecule in our DFT code, with a search for lower electronic states (5 atoms): 16 s on 8 vCPUs (AMD EPYC).", "rev-vdW-DF2 single point in our DFT code, with a search for lower electronic states (144 atoms): 54 s on 16 vCPUs (AMD EPYC).", "RPBE single point in our DFT code, with a search for lower electronic states (144 atoms): 43 s on 16 vCPUs (AMD EPYC).", "HSE06-D3(BJ) single point in our DFT code, with a search for lower electronic states (144 atoms): 22 s on one H200.", "rev-vdW-DF2 single points on 3 structures in our DFT code, with a search for lower electronic states (149 atoms): 986 s on 16 vCPUs (Intel Xeon).", "RPBE single points on 3 structures in our DFT code, with a search for lower electronic states (149 atoms): 236 s on 16 vCPUs (AMD EPYC).", "HSE06-D3(BJ) single points on 3 structures in our DFT code, with a search for lower electronic states (149 atoms): 1,786 s on 16 vCPUs (AMD EPYC).", "r²SCAN+rVV10 force constants by finite differences in our DFT code, 4 runs (144 to 149 atoms): 545 to 2,645 s each on 16 vCPUs (AMD EPYC, Intel Xeon).", "r²SCAN+rVV10 force constants by finite differences in our DFT code (5 atoms): 53 s on 8 vCPUs (AMD EPYC)."]}